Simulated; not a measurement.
{"material": "amorphous SiO₂/largely crystalline HfO₂ with an oxide layer of 50% Ce and 50% Sr", "family": "dipole layers between amorphous silica and largely crystalline hafnia", "design": {"dopant": "Sr", "codopant": "Ce", "share": 50}, "added_cations_1e14_per_cm2": {"Ce": 3.63, "Sr": 3.63}, "method": "Learned potentials made this structure. NEP89 quenched the two films, and PET-MAD relaxed them, and then, with every mass set to 25 u, melted the middle of the stack at 5000 K, held it at 3200 K for 4.5 ps, cooled it to 1400 K in 9 ps and then to 100 K, and relaxed it. r²SCAN at 500 eV (PAW, Γ point, dipole correction) then relaxed it for up to 12 steps, towards 0.12 eV/Å. Atoms tagged 0 stayed where the potentials put them, and those tagged 2 moved as one body. The undoped stacks' and crystalline oxides' values were calculated beforehand in the DFT code, with the same PAW files. A threshold shift is the vacuum step of a blank, which is the same stack with a layer of HfO₂, less this stack's.", "check_against_measurements": "This method missed its check: for six elements, differences between mean shifts were 0.32 V off, where 0.25 was allowed and predicting no change gives 0.44. That supports a large change's direction, and not its size. The other quantities are unchecked. No measured shift was compared for Ce. Measured with Sr alone, in other stacks: the most negative of five caps of unknown dose (Kirsch et al., Applied Physics Letters, 2008), whose shifts were 0.25 to 0.6 V in size (Sivasubramani et al., VLSI Symposium 2007).", "limits": "There is no silicon channel, gate metal or fixed charge, and the layer was put at the interface by hand. The potentials have no explicit long-range electrostatics. PET-MAD's energies favour large dipoles more than r²SCAN's do, so it probably exaggerates differences between layers. The slab's free faces can set its gap. The melt's height is fixed by an assumed volume for each oxide, which the added thickness mostly repeats.", "note": "This is one small glass. Its step scatters from glass to glass by 0.6 to 1.2 V, depending on the layer, so only the mean of many is a prediction. A state's shares are as the DFT code divides it among the atoms, and another division would give other shares.", "zero_of_the_shifts": "The blank only adds HfO₂ to HfO₂, which should shift nothing, yet its vacuum step lies 0.26 ± 0.05 V from that of the stack with no layer, for an unknown cause. So the zero of these shifts is unsure by about that much, and those from the blank were mostly more negative than the measured ones.", "threshold_shift_of_all_cells_V": {"mean": -0.709, "standard_error": 0.071, "cells": 123, "mean_from_the_stack_with_no_layer": -0.44}, "r2SCAN": {"vacuum_step_hafnia_less_silica_eV": -1.08, "slab_gap_eV": 1.155, "highest_filled_state_shares": {"O": 0.94, "Si": 0.0, "Hf": 0.04, "Sr": 0.02, "Ce": 0.01}, "lowest_empty_state_shares": {"O": 0.05, "Si": 0.0, "Hf": 0.0, "Sr": 0.0, "Ce": 0.94}, "threshold_shift_V": -0.211, "largest_force_left_eV_per_angstrom": 0.069, "dopants": {"Ce": {"effective_coordination_number": 6.02, "oxygen_bond_angstrom": 2.29, "share_of_its_oxygens_on_Si": 0.36, "share_of_its_oxygens_on_Hf": 0.55}, "Sr": {"effective_coordination_number": 4.63, "oxygen_bond_angstrom": 2.522, "share_of_its_oxygens_on_Si": 0.61, "share_of_its_oxygens_on_Hf": 0.33}}, "Si_O_Si_bridges": 44, "oxygens_on_one_Si": 9, "O_O_bonds": 0}, "structure_from_the_learned_potentials": {"cell_angstrom": [10.5, 10.5, 30.0], "elements": "O Si O Si O O O Si Si Si Si O O O O O O O Si O O O O O O O O Si Si O O O Si Si Si Si O O O O O Si O Si Si O O Si O O O Si Si Si O O Si O O O O O O O O O O Si Si O O Si O O O Hf Hf O O O O Hf Hf O O Hf O O O Hf Hf O Hf O O O O O O Hf Hf Hf O Hf Hf O O O O O O O O O Hf Hf Hf O O O O Hf Hf O O O Hf O O Hf O Hf Hf O Hf O O O O Hf O O O O Sr O Sr Sr O O Sr O Ce O O Ce O O O O O O Ce Ce", "tags": "00011100100010000111001100100010110000110000111000011111110011111011111012211122112222122111112111222211121111111112222122222211112121212212222211111111111111111111", "positions_angstrom": [[5.39, 8.342, 6.125], [2.246, 3.444, 6.209], [2.34, 6.485, 8.193], [4.441, 9.74, 11.688], [8.947, 5.656, 10.804], [5.64, 1.281, 14.636], [1.194, 2.421, 5.491], [0.856, 8.887, 6.707], [9.008, 4.341, 9.833], [4.861, 2.137, 6.823], [2.404, 6.354, 6.564], [0.125, 1.775, 7.816], [8.908, 7.668, 12.452], [1.341, 10.381, 6.27], [5.27, 7.155, 8.44], [6.27, 3.005, 6.835], [5.158, 4.375, 8.684], [5.81, 10.216, 12.429], [2.026, 1.04, 11.361], [3.88, 4.081, 13.277], [3.773, 2.955, 5.916], [7.704, 4.504, 8.719], [8.818, 7.591, 20.581], [3.905, 3.314, 10.701], [3.962, 6.274, 6.195], [1.108, 8.76, 8.305], [2.546, 7.529, 10.516], [6.443, 4.4, 7.688], [5.823, 9.786, 6.739], [7.312, 9.922, 6.15], [8.046, 0.382, 10.698], [1.628, 7.661, 5.969], [4.243, 5.631, 13.819], [7.524, 1.882, 11.025], [0.986, 2.712, 8.796], [5.941, 8.342, 9.296], [6.418, 5.698, 6.696], [5.719, 9.681, 8.367], [1.015, 0.07, 12.144], [3.443, 3.992, 20.62], [4.353, 1.982, 8.374], [0.433, 1.247, 6.313], [5.031, 0.62, 6.265], [8.786, 10.09, 6.702], [9.774, 7.133, 11.093], [5.035, 8.636, 10.64], [3.46, 9.263, 12.877], [1.553, 7.498, 9.206], [9.752, 8.802, 6.439], [9.444, 0.815, 5.851], [1.853, 4.984, 5.874], [3.008, 3.682, 11.959], [2.163, 6.543, 11.763], [3.228, 9.008, 14.471], [0.671, 7.026, 12.211], [3.506, 0.395, 11.004], [6.587, 0.624, 13.549], [6.202, 2.279, 10.184], [0.121, 3.906, 9.444], [8.699, 10.322, 8.318], [7.496, 8.347, 9.676], [3.295, 6.613, 12.93], [3.206, 10.301, 15.5], [0.234, 6.769, 9.74], [1.541, 1.761, 9.991], [2.088, 3.343, 7.808], [2.08, 4.927, 11.505], [8.559, 9.621, 9.792], [4.906, 2.981, 9.513], [8.606, 3.034, 10.736], [9.766, 8.843, 10.526], [5.295, 6.881, 6.839], [3.286, 2.185, 18.765], [7.775, 0.566, 24.505], [7.447, 9.316, 22.691], [4.597, 5.627, 20.418], [7.294, 0.599, 19.12], [0.845, 7.602, 20.789], [10.216, 0.571, 24.454], [4.918, 9.322, 22.495], [8.598, 9.293, 18.651], [2.064, 3.902, 18.77], [1.084, 4.066, 22.98], [2.524, 4.065, 24.507], [4.965, 7.57, 24.453], [8.921, 5.816, 24.08], [8.613, 5.994, 18.654], [7.775, 4.066, 24.509], [2.198, 2.316, 22.692], [2.101, 0.61, 19.352], [7.33, 7.604, 19.153], [2.23, 2.328, 12.438], [9.892, 2.339, 20.309], [3.511, 0.586, 20.804], [2.525, 0.565, 24.506], [6.059, 0.542, 20.847], [8.794, 0.546, 20.554], [0.796, 0.533, 20.892], [7.447, 2.317, 22.693], [3.669, 5.815, 24.081], [3.67, 9.314, 24.08], [6.334, 4.067, 22.981], [0.773, 2.129, 18.857], [10.028, 5.854, 20.235], [9.937, 9.304, 20.357], [2.197, 9.316, 22.692], [1.018, 6.038, 18.689], [6.119, 7.672, 20.864], [5.987, 5.995, 18.964], [8.812, 4.096, 20.408], [0.785, 4.108, 20.612], [6.0, 4.066, 20.797], [8.583, 2.175, 18.611], [6.019, 9.354, 18.949], [4.643, 2.332, 20.394], [1.084, 0.566, 22.981], [8.921, 2.316, 24.082], [10.216, 4.071, 24.45], [10.17, 2.323, 22.496], [3.678, 5.231, 18.487], [7.776, 7.566, 24.506], [1.085, 7.566, 22.978], [8.92, 9.316, 24.081], [2.525, 7.564, 24.504], [10.169, 9.325, 22.494], [10.168, 5.825, 22.495], [4.697, 9.343, 20.459], [3.443, 9.623, 18.743], [6.994, 0.215, 17.011], [2.16, 7.756, 18.996], [2.197, 5.814, 22.692], [4.914, 6.05, 17.072], [6.334, 7.566, 22.98], [3.587, 7.504, 20.365], [6.334, 0.565, 22.98], [6.001, 2.204, 18.889], [7.448, 5.815, 22.694], [10.216, 7.571, 24.451], [1.776, 8.281, 14.581], [3.67, 2.315, 24.082], [4.92, 2.322, 22.498], [4.965, 4.07, 24.453], [4.966, 0.568, 24.452], [4.918, 5.825, 22.496], [1.478, 6.185, 16.067], [7.208, 1.909, 12.643], [7.053, 7.797, 13.932], [6.328, 3.523, 14.575], [6.236, 7.653, 17.019], [9.374, 8.314, 15.231], [1.943, 1.887, 15.256], [4.644, 8.32, 14.959], [8.932, 10.089, 16.307], [5.816, 5.762, 13.684], [0.878, 9.389, 18.826], [10.441, 9.108, 13.441], [1.699, 3.846, 16.822], [10.477, 0.336, 15.128], [6.261, 4.539, 16.76], [3.802, 5.558, 15.374], [7.782, 10.211, 14.16], [3.27, 7.501, 17.297], [4.949, 9.492, 16.851], [7.324, 4.063, 18.734]]}, "structure_after_r2SCAN": {"cell_angstrom": [10.5, 10.5, 30.0], "elements": "O Si O Si O O O Si Si Si Si O O O O O O O Si O O O O O O O O Si Si O O O Si Si Si Si O O O O O Si O Si Si O O Si O O O Si Si Si O O Si O O O O O O O O O O Si Si O O Si O O O Hf Hf O O O O Hf Hf O O Hf O O O Hf Hf O Hf O O O O O O Hf Hf Hf O Hf Hf O O O O O O O O O Hf Hf Hf O O O O Hf Hf O O O Hf O O Hf O Hf Hf O Hf O O O O Hf O O O O Sr O Sr Sr O O Sr O Ce O O Ce O O O O O O Ce Ce", "tags": "00011100100010000111001100100010110000110000111000011111110011111011111012211122112222122111112111222211121111111112222122222211112121212212222211111111111111111111", "positions_angstrom": [[5.39, 8.342, 6.125], [2.246, 3.444, 6.209], [2.34, 6.485, 8.193], [4.438, 9.774, 11.573], [8.936, 5.635, 10.778], [5.598, 1.17, 14.584], [1.194, 2.421, 5.491], [0.856, 8.887, 6.707], [9.008, 4.323, 9.816], [4.861, 2.137, 6.823], [2.404, 6.354, 6.564], [0.125, 1.775, 7.816], [8.866, 7.619, 12.415], [1.341, 10.381, 6.27], [5.27, 7.155, 8.44], [6.27, 3.005, 6.835], [5.158, 4.375, 8.684], [5.784, 10.34, 12.256], [2.056, 1.037, 11.293], [3.805, 4.087, 13.276], [3.773, 2.955, 5.916], [7.704, 4.504, 8.719], [8.843, 8.038, 20.252], [3.94, 3.324, 10.712], [3.962, 6.274, 6.195], [1.108, 8.76, 8.305], [2.522, 7.552, 10.509], [6.443, 4.4, 7.688], [5.823, 9.786, 6.739], [7.312, 9.922, 6.15], [8.077, 0.384, 10.709], [1.628, 7.661, 5.969], [4.226, 5.659, 13.704], [7.534, 1.883, 11.019], [0.986, 2.712, 8.796], [5.941, 8.342, 9.296], [6.418, 5.698, 6.696], [5.719, 9.681, 8.367], [1.031, 0.055, 12.009], [3.43, 4.397, 20.298], [4.353, 1.982, 8.374], [0.433, 1.247, 6.313], [5.031, 0.62, 6.265], [8.786, 10.09, 6.702], [9.749, 7.091, 11.069], [5.019, 8.608, 10.61], [3.456, 9.305, 12.738], [1.553, 7.498, 9.206], [9.752, 8.802, 6.439], [9.444, 0.815, 5.851], [1.853, 4.984, 5.874], [2.988, 3.679, 11.925], [2.125, 6.53, 11.714], [3.207, 9.157, 14.329], [0.636, 6.99, 12.188], [3.518, 0.422, 10.869], [6.571, 0.595, 13.45], [6.216, 2.266, 10.172], [0.121, 3.906, 9.444], [8.699, 10.322, 8.318], [7.499, 8.35, 9.662], [3.281, 6.639, 12.833], [3.177, 10.527, 15.241], [0.221, 6.766, 9.714], [1.558, 1.78, 9.961], [2.088, 3.343, 7.808], [2.041, 4.908, 11.47], [8.561, 9.62, 9.79], [4.92, 2.975, 9.508], [8.624, 3.019, 10.727], [9.756, 8.835, 10.548], [5.295, 6.881, 6.839], [3.306, 2.6, 18.38], [7.794, 1.022, 24.138], [7.466, 9.772, 22.325], [4.562, 6.035, 20.071], [7.336, 1.097, 18.795], [0.872, 8.073, 20.422], [10.235, 1.027, 24.087], [4.937, 9.779, 22.129], [8.621, 9.732, 18.358], [2.061, 4.301, 18.426], [1.103, 4.522, 22.614], [2.543, 4.521, 24.14], [4.984, 8.027, 24.087], [8.94, 6.272, 23.714], [8.624, 6.463, 18.314], [7.794, 4.522, 24.142], [2.216, 2.772, 22.326], [2.128, 1.031, 18.999], [7.34, 8.058, 18.826], [2.233, 2.308, 12.392], [9.911, 2.804, 19.964], [3.53, 1.022, 20.441], [2.544, 1.021, 24.14], [6.076, 1.009, 20.48], [8.822, 1.002, 20.215], [0.823, 0.962, 20.531], [7.466, 2.774, 22.326], [3.688, 6.272, 23.715], [3.689, 9.771, 23.714], [6.353, 4.524, 22.615], [0.786, 2.531, 18.507], [10.035, 6.306, 19.885], [9.966, 9.756, 20.026], [2.216, 9.772, 22.325], [1.045, 6.454, 18.354], [6.147, 8.18, 20.506], [5.958, 6.499, 18.626], [8.833, 4.578, 20.083], [0.802, 4.535, 20.244], [6.002, 4.518, 20.413], [8.598, 2.682, 18.313], [6.05, 9.842, 18.569], [4.657, 2.762, 20.025], [1.102, 1.022, 22.614], [8.94, 2.773, 23.715], [10.235, 4.528, 24.084], [10.189, 2.779, 22.13], [3.74, 5.544, 18.128], [7.794, 8.022, 24.139], [1.104, 8.023, 22.612], [8.939, 9.772, 23.714], [2.544, 8.021, 24.138], [10.188, 9.782, 22.128], [10.187, 6.281, 22.128], [4.722, 9.784, 20.086], [3.466, 10.05, 18.364], [7.162, 0.721, 16.701], [2.158, 8.213, 18.65], [2.216, 6.271, 22.325], [4.904, 6.538, 16.767], [6.353, 8.022, 22.614], [3.612, 7.936, 19.989], [6.353, 1.022, 22.613], [6.003, 2.649, 18.497], [7.466, 6.272, 22.328], [10.235, 8.027, 24.084], [1.752, 8.456, 14.407], [3.689, 2.771, 23.716], [4.938, 2.778, 22.131], [4.984, 4.526, 24.086], [4.984, 1.024, 24.086], [4.937, 6.281, 22.13], [1.376, 6.469, 15.808], [7.225, 1.92, 12.65], [7.14, 7.662, 14.056], [6.204, 3.523, 14.596], [6.407, 8.138, 16.679], [9.497, 8.357, 15.132], [1.796, 2.109, 15.098], [4.63, 8.48, 14.839], [8.97, 10.193, 16.114], [5.797, 5.733, 13.511], [0.873, 9.842, 18.438], [10.39, 9.151, 13.258], [1.599, 4.182, 16.503], [10.424, 0.482, 14.861], [6.35, 5.043, 16.447], [3.784, 5.734, 15.241], [7.709, 10.114, 14.048], [3.255, 7.835, 17.006], [5.1, 10.012, 16.461], [7.325, 4.555, 18.42]]}, "run_times": ["melt and quench of 2 cells with the learned potential PET-MAD, 64 runs (164 atoms): 2,319 to 6,924 s each on 4 vCPUs (AMD EPYC, Intel Xeon).", "r²SCAN relaxation, 128 runs (164 atoms): 512 to 8,379 s each on 16 vCPUs (AMD EPYC, Intel Xeon).", "HSE06 single point, 4 runs (164 atoms): 915 to 1,430 s each on 16 vCPUs (Intel Xeon)."]}